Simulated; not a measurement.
{"formula": "KUVCl6", "space_group": "P-31c", "property": "effective masses", "method": {"name": "r²SCAN+U+rVV10 without spin–orbit coupling or phonons, as the bare bands' conductivity masses, averaged over each edge's carriers at 300 K", "program": "The DFT code and BoltzTraP2 26.3.1"}, "notes": ["A carrier's mass is the harmonic mean over directions.", "The distance to the next band is the least at one k-point, among the states within 0.1 eV of the edge.", "A density-of-states mass is that of one band with both spins which would hold as many carriers.", "The moments are held in their order, which a real crystal may have lost at 300 K. Another order, even of nearly the same energy, can halve or double a heavy mass.", "Values are capped at 50 mₑ. A heavier mass is only rough, and the interpolation's noise can make it far too light.", "These masses can depend strongly on the U, and with the same U two codes differed by a quarter in one of our tests. Real carriers in such a crystal may hop as small polarons, which are left out.", "In reality an actinide's 5f bands are much changed by spin–orbit coupling and by correlation, which are left out, so the figures for any edge that is made of them are only a rough guide.", "Coordinates of k are in the reciprocal axes of the conventional cell.", "The remaining notes are on the crystal's structure and ground state.", "A partly filled 5f shell has several states in r²SCAN, and a calculation can end in one that is up to 0.1 eV per atom above the lowest, with another gap and another ranking of the magnetic orders. In our tests against measurement, r²SCAN bound uranium's fluorides and chlorides too strongly, by 0.06 to 0.24 eV per atom, and most at its highest valences.", "The ground state's moments on uranium are the spins alone, without the orbital moments that spin–orbit coupling brings. The real moments on uranium, and their order, may be quite different, or they may vanish.", "r²SCAN puts the filled 5f levels of uranium too high and the empty ones too low, so the real gap may be much wider than r²SCAN's, as it was by 1.5 to 2 eV in our tests of three dioxides.", "With spin–orbit coupling a gap in r²SCAN+U+rVV10 is usually too narrow, so it needn't be nearer the real one than the gap without.", "r²SCAN+U+rVV10 can choose the wrong magnetic order, or give one to a crystal that really has none."], "caution": "Some of these results are doubtful; see the notes after them.", "structure": {"cell": {"a": 6.828, "c": 13.088}, "sites": [["K", "2b", 0, 0, 0], ["U", "2c", "1/3", "2/3", 0.25], ["V", "2d", "2/3", "1/3", 0.25], ["Cl", "12i", 0.0286, 0.3787, 0.6371]], "relaxed_in": "r²SCAN+U+rVV10 (U = 1 eV on V)", "starting_structure": "a calculated one from the Alexandria database"}, "values": {"electron_mass_mₑ": 9.9, "electron_masses_by_direction_mₑ": {"in the ab plane": 9.2, "along c": 12}, "electron_density_of_states_mass_mₑ": 11, "effective_density_of_conduction_states_at_300_K_per_cm3": 9.7e+20, "conduction_bottom_at": "near k = (0.4, 0, 0)", "distance_to_the_next_conduction_band_of_its_spin_eV": 0.0, "distance_to_the_conduction_bottom_of_the_other_spin_eV": 0.57, "hole_mass_mₑ": "over 50", "hole_masses_by_direction_mₑ": {"in the ab plane": "over 50", "along c": "over 50"}, "hole_density_of_states_mass_mₑ": 38, "effective_density_of_valence_states_at_300_K_per_cm3": 5.8e+21, "valence_top_at": "Γ", "distance_to_the_next_valence_band_of_its_spin_eV": 0.0, "distance_to_the_valence_top_of_the_other_spin_eV": "over 3"}, "ground_state": {"method": "r²SCAN+U+rVV10", "program": "dft", "energy_above_hull_meV_per_atom": 70, "magnetic_order": "ferromagnetic", "kind_of_order_is_decided_in_this_method": false}, "notes_on_the_results": {"notes": ["The valence band comes within 0.02 eV of its top at a point near k = (0.4, 0, 0) too.", "Holes, whose edge lies at Γ: 590 mₑ in the ab plane and 960 along c, with a harmonic mean of 680. Their band comes within 0.02 eV of that edge at a point near k = (0.4, 0, 0), where the gap counts as direct. Their density-of-states mass, that of one band with both spins which would hold as many carriers as all their valleys do, is 37.7 mₑ. At the edge's own wavevector, the next band of its spin lies 0.02 eV lower. Among the states within 0.1 eV of the edge, that vertical distance falls to zero. The other spin's edge lies about 3.89 eV lower.", "HSE06 puts the conduction bottom at K, so the electrons' masses may differ from these.", "The gap of these bands, 1.63 eV, is well under HSE06's, 3.25, so their edges may be other states than the real ones, or have other shapes.", "The remaining notes are on the crystal's structure and ground state.", "The magnetic order is undecided, since the lowest states are too close to rank with confidence."], "on_the_method": {"known_error": "We have no test on magnets or on bands as narrow as its electrons' and holes', whose masses depend strongly on the functional and the U, and whose real carriers often hop as small polarons."}}, "run_times": {"this_property": ["r²SCAN+U+rVV10 single point with band energies, 5 runs (18 atoms, 75 k-points, spin-polarised): from 48 s (bands at 2 k-points) to 4.3 min (bands at 320 k-points) on 16 vCPUs (Intel Xeon), summing to 12 min.", "BoltzTraP2, band interpolation and Boltzmann transport (18 atoms, 16 bands, 59 irreducible k-points): 4 s on 4 vCPUs (AMD EPYC).", "Together these used 3.1 vCPU-hours."]}}